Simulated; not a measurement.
{"formula": "ScTiCoIr", "space_group": "F-43m", "property": "Bader charges", "method": {"name": "r²SCAN, with Bader's analysis of the density", "program": "our DFT code", "known_error": "In our tests on over 100 crystals, our DFT code's and VASP's mean charges of an element differed by 0.01 e in the median, and by about 0.3 e at most, in perchlorates, where our DFT code's match a calculation with all the electrons."}, "notes": ["A Bader charge is not an oxidation state: in a salt it's usually smaller, and in an alloy it also counts how the atoms share the space.", "Our own script averages the atoms' charges, and gives any maximum of the density on a bond between two like atoms of a non-metal or metalloid to those atoms.", "Electrons between the atoms, as in an electride, count as an atom's unless the density has a maximum there.", "The values leave out spin–orbit coupling.", "The remaining notes are on the crystal's structure and ground state.", "r²SCAN puts the magnetic metals Cr, Fe and Co too low in energy beside many of their compounds, so one that has been made can seem unstable, most of all where that element is among its competing phases.", "r²SCAN can give a metal moments that are too large, or that the real one lacks, and can choose the wrong order."], "values": {"mean_charges_e": {"Sc": 1.56, "Ti": 1.45, "Co": -0.69, "Ir": -2.32}, "mean_basin_volumes_Å3": {"Sc": 9.5, "Ti": 9.9, "Co": 15.8, "Ir": 25.5}}, "structure": {"cell": {"a": 6.241}, "sites": [["Sc", "4a", 0, 0, 0], ["Ti", "4b", 0.5, 0.5, 0.5], ["Co", "4c", 0.25, 0.25, 0.25], ["Ir", "4d", 0.75, 0.75, 0.75]], "relaxed_in": "r²SCAN", "starting_structure": "a calculated one from the Alexandria database"}, "ground_state": {"method": "r²SCAN", "program": "our DFT code", "energy_above_hull_meV_per_atom": 32, "magnetic_order": "ferromagnetic"}, "run_times": {"this_property": ["Our DFT code, r²SCAN single point with Bader charges (4 atoms, 15×15×15 k-mesh, spin-polarised): 41 s on 4 vCPUs (AMD EPYC)."]}}